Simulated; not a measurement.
{"formula": "CdZnSe2", "space_group": "R3m", "property": "point defect", "of": {"defect": "Zn vacancy"}, "method": {"name": "HSE06 supercell at one k-point, with the atoms held where r²SCAN+rVV10 left them after a search in PBEsol, and corrected for its size", "program": "VASP 6.6.1, with our DFT code for the band gap and the permittivities, and pydefect 0.10.1 for the correction", "known_error": "This sort of defect wasn't checked systematically, but donors' levels deeper than 0.1 eV were 0.3 eV from measured ones on average, and anion vacancies' 0.5 eV; it binds localised holes less deeply than our study in r²SCAN, by up to 2 eV in the widest gaps."}, "notes": ["Charges from +4 to −2 were calculated, in a supercell of 48 atoms whose images lie 11.0 Å apart. There, at one mean-value k-point, away from Γ, VASP relaxed 28 defect structures with PBEsol, and then, with r²SCAN+rVV10, the best at each charge that the defect held. A relaxation stops, often at its first step in the second functional, once it is predicted to gain under 4 meV more in the first or 8 meV in the second, and that gain is counted. One that runs out of steps may have up to 50 meV left. The size correction (after Kumagai and Oba) uses a static permittivity of 9.6 to 10.0 by axis.", "The remaining notes are on the crystal's structure and ground state.", "The gap in r²SCAN+rVV10 is typically 20 to 30% too narrow, by our tests."], "caution": "Some of these results are doubtful; see the notes after them.", "values": {"host_band_gap_eV": 1.73, "stable_charges": [2, 0, -1, -2], "further_charges_may_be_stable": true, "transition_levels": [{"charges": "+2/0", "above_valence_band_eV": 0.28, "below_conduction_band_eV": 1.44}, {"charges": "0/-1", "above_valence_band_eV": 0.52, "below_conduction_band_eV": 1.2}, {"charges": "-1/-2", "above_valence_band_eV": 0.56, "below_conduction_band_eV": 1.17}]}, "structure": {"cell": {"a": 4.135, "c": 20.51}, "sites": [["Cd", "3a", 0, 0, 0], ["Zn", "3a", 0, 0, 0.4974], ["Se", "3a", 0, 0, 0.1282], ["Se", "3a", 0, 0, 0.6161]], "relaxed_in": "r²SCAN+rVV10", "starting_structure": "a calculated one from the Materials Project"}, "ground_state": {"method": "r²SCAN+rVV10", "program": "our DFT code", "energy_above_hull_meV_per_atom": 27, "magnetic_order": "none"}, "notes_on_the_results": {"notes": ["VASP then ran HSE06 on four of the defect's structures and on the perfect cell, with the atoms held. Those are the states that were stable in r²SCAN or might become so, and the hybrid hasn't tested any other charge. The valence-band top is the perfect cell's highest level, moved by r²SCAN's step from its k-point to the true top, and the gap of 1.7 eV is HSE06's by our DFT code.", "As the Fermi level rises through the gap, the defect's charge goes from +2 to 0, then −1, then −2. (+2/0) lies 0.28 eV above the valence-band top and 1.44 eV below the conduction-band bottom. It takes more than one electron at once, and there the charge +1 lies at most 0.28 eV higher (which is what a free hole adds to the charge of 0), so the size of any negative U isn't known. (0/−1) lies 0.52 eV above the valence-band top and 1.20 eV below the conduction-band bottom. (−1/−2) lies 0.56 eV above the valence-band top and 1.17 eV below the conduction-band bottom.", "Counting from the valence-band top, the study from r²SCAN+rVV10's energies, in the same gap, has (+2/−1) unsettled at 0.11 eV; (−1/−2) at 0.75 eV. That study's energy at a charge of −1 isn't plain r²SCAN's, whose self-interaction tends to spread a carrier. The trapped hole's energy is taken from its orbital, as calculated in the same structure without that carrier. Not all of that study's levels are settled.", "At a charge of −2, its 4 nearest Se (at first 2.43 to 2.50 Å away) move by up to 0.2 Å inwards. At a charge of −1, with one unpaired electron and 54% of the atoms' spin on one Se, its 4 nearest Se (at first 2.43 to 2.50 Å away) move by up to 0.2 Å outwards and 0.1 Å inwards. At a charge of 0, its 4 nearest Se (at first 2.43 to 2.50 Å away) move by up to 0.6 Å inwards, and two Se have formed a bond of 2.43 Å. At a charge of +2, one Se atom nearby moves 3.1 Å, into the empty site, and then has 3 Se at 2.46 to 2.65 Å.", "At a charge of −1 a carrier has a wide orbital, which in so small a cell gains up to 0.11 eV too much by exchange with itself, so it may be bound that much less. With self-interaction taken out, the study in r²SCAN traps a hole 0.75 eV from the valence-band top, at a charge of −1. Methods can differ by half an eV or more on such a carrier, even on one structure.", "At a charge of 0 or above, the vacancy's holes can bond the anions around it in many ways. So further starting structures brought those anions together, or moved one towards the empty site. The most promising new structures, if any, were also relaxed in r²SCAN+rVV10, and count where it finds them clearly lower. A still lower one isn't ruled out. That near the valence-band top, and at so high a charge, (+2/0) may not lie in the gap at all, given the error of the correction for the cell's size.", "At a charge of +2 it has in effect become Se on Zn's site beside a vacancy of Se. No barrier to that change was calculated, so a plain vacancy may persist, with other levels. Only the nearest neighbours are listed, so longer bonds may be left out.", "The charge −1 is stable by only 0.02 eV, which is within this method's error, so it may not be stable at all.", "The remaining notes are on the crystal's structure and ground state.", "Another structure of this formula, one built by analogy in space group I-42d, lies 23 meV per atom below the crystal."]}, "run_times": {"this_property": ["Our DFT code, r²SCAN single point, 2 runs (4 atoms): 5 s (108 k-points) and 7 s (392 k-points) on 4 vCPUs (AMD EPYC).", "Our DFT code, r²SCAN single point with band energies, 2 runs (4 atoms, 108 k-points): 4 s (bands at 3 k-points) and 7 s (bands at 68 k-points) on 4 vCPUs (AMD EPYC).", "Our DFT code, HSE06 single point (4 atoms, 196 k-points): 29 s on 16 vCPUs (Intel Xeon).", "Our DFT code, r²SCAN single point with band energies (4 atoms, 196 k-points, bands at 4 k-points): 8 s on 4 vCPUs (Intel Xeon).", "Our DFT code, r²SCAN DFPT Γ-point phonons, permittivity and Born charges with their ground state (4 atoms, 256 k-points, 864-point k-mesh for the density and further k-points of its own for the field's response): 17 s on 16 vCPUs (AMD EPYC).", "pydefect, finite-size charge corrections, 38 runs: 2 to 3 s each on 4 vCPUs (AMD EPYC), summing to 87 s.", "Its runs, timed or not, include those on the perfect crystal, and the semilocal search for the defect's structures."]}}